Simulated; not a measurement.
{"formula": "CeGdH2Br4", "space_group": "P-6m2", "property": "magnetic ordering temperature, exchange couplings and magnons", "method": {"name": "r²SCAN+rVV10 fit to collinear orders' energies, with a classical Monte Carlo", "program": "The DFT code and UppASD 6.0.2", "known_error": "Our tests had too few crystals with such spins to give its error."}, "notes": ["These values belong to the calculated collinear order, which may well not be the real one, and another order would have others.", "The couplings are from the energies of collinear orders, with the relaxed crystal held. 14 runs were made, in cells of up to 32 atoms. The k-meshes have 30 to 60 points. The order's distortion, which is averaged out of the structure, is left out of these runs too. It lowers the calculated order, so the model can understate that order's stability and its ordering temperature.", "The Curie–Weiss temperature is much rougher than an ordering temperature, and can have the wrong sign where couplings compete.", "The model leaves out the spins' dipolar energy, which matters where they order at a few kelvin.", "The remaining notes are on the crystal's structure and ground state.", "r²SCAN leaves the 4f electron of trivalent Ce at the Fermi level, which can make an insulator a metal. A partly filled 4f shell has several states in r²SCAN, and a calculation can end in one that is up to 0.1 eV per atom above the lowest.", "Beside the open 4f shell of trivalent Ce, Eu or Yb, the gap in r²SCAN+rVV10 usually opens at the 4f levels, and was 4 to 8 times too narrow in our tests on five oxides.", "r²SCAN+rVV10 can choose the wrong magnetic order, or give one to a crystal that really has none."], "caution": "Some of these results are doubtful; see the notes after them.", "structure": {"cell": {"a": 3.947, "c": 13.972}, "sites": [["Ce", "1a", 0, 0, 0], ["Gd", "1b", 0, 0, 0.5], ["H", "1c", "1/3", "2/3", 0], ["H", "1f", "2/3", "1/3", 0.5], ["Br", "2h", "1/3", "2/3", 0.3647], ["Br", "2i", "2/3", "1/3", 0.1413]], "relaxed_in": "r²SCAN+rVV10", "starting_structure": "a calculated one from the Open Quantum Materials Database"}, "values": {"curie_temperature_K": null}, "ground_state": {"method": "r²SCAN+rVV10", "program": "dft", "energy_above_hull_meV_per_atom": 7, "magnetic_order": "ferrimagnetic", "kind_of_order_is_decided_in_this_method": false}, "notes_on_the_results": {"notes": ["The fit is too poor for any of the figures below to be given as a value. Such a misfit comes from couplings of more than two spins, from orbitals that are filled differently in different orders, or from longer couplings than could be fitted.", "They are fitted to E = −Σ J e·e over pairs of unit vectors, so a positive J favours parallel spins. There are 7 couplings, out to 7.9 Å, which take in those of longer bonds. Of the couplings, 2 are too small to tell from none, and taken as none. The fit misses the energies by 11 meV per spin, where those energies span 140 meV per spin. The spins are Ce 1.0 and Gd 7.0 μB, by the orders' net moments. Spin–orbit coupling is left out, and the functional describes the f moments of Ce badly, so what follows may be far from the truth.", "The chief couplings in meV, each with the first atom's number of such neighbours and how their spins lie: Gd–Gd −50.1 (6 at 3.95 Å, parallel), +25.8 (6 at 6.84 Å, parallel), +22.9 (6 at 7.89 Å, parallel); Ce–Ce +28.1 (6 at 6.84 Å, parallel); Ce–Gd −27.5 (2 at 6.99 Å, opposed).", "All of one atom's couplings add up to: Ce +224, Gd +46.6 meV. In such a sum each counts as positive where it favours this order. In the model, parallel spins lie 55 meV per spin above this order, with the structure held.", "Cooled in UppASD, the model ends in a spiral or canted state, 61 meV per spin below this order. That gain is 47.5% of the cooled state's energy. In that state the Gd–Gd pairs at 3.95 Å that are parallel in this order have a mean cosine of −0.50, and the Gd–Gd pairs at 7.89 Å that are parallel in this order have a mean cosine of −0.50.", "In a classical Monte Carlo (UppASD) the cooled state orders at 667 K, against 1030 K in mean field. That state isn't the collinear order that was calculated. The Curie–Weiss temperature is −78 K for these classical spins. In a ferrimagnet the Curie–Weiss temperature describes only the susceptibility far above the transition, and says little about the transition itself.", "With the same couplings, quantum spins that all had one S would have mean-field and Curie–Weiss temperatures (S + 1)/S times as large as these classical ones. But the model's moments differ in size, and if the real spins do too, no such factor holds.", "The remaining notes are on the crystal's structure and ground state.", "The magnetic order is undecided, since the lowest states are too close to rank with confidence.", "A distortion to a lower symmetry strains the crystal by up to 0.2% and shifts atoms by up to 0.01 Å, which is averaged out in the structure that is given."]}, "run_times": {"this_property": ["r²SCAN+rVV10 single point, 14 runs (spin-polarised): from 58 s (16 atoms, 60 k-points) to 7.2 min (32 atoms, 32 k-points) on 16 vCPUs, summing to 49 min.", "UppASD, classical Heisenberg Monte Carlo temperature scan with the model's ground state (4 spins and 28 couplings per cell, supercells of some thousands of spins): 22 s on 16 vCPUs (Intel Xeon).", "Together these used 13 vCPU-hours."]}}